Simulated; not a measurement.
{"formula": "Li2O2", "space_group": "Cmce", "property": "elastic stiffness", "method": {"name": "r²SCAN, from the stresses under small strains with the atoms relaxed, at 0 K", "program": "dft", "known_error": "In our tests of r²SCAN on semiconductors and insulators without moments, the bulk modulus was typically 6% from the measured one (167 crystals), and the shear modulus 4%, mostly too high (57)."}, "notes": ["The remaining notes are on the crystal's structure and ground state.", "The gap in r²SCAN is typically 20 to 30% too narrow, by our tests."], "caution": "Some of these results are doubtful; see the notes after them.", "structure": {"cell": {"a": 5.282, "b": 5.191, "c": 4.985}, "sites": [["Li", "8e", 0.25, 0.15, 0.25], ["O", "8f", 0, 0.0969, 0.6118]], "relaxed_in": "r²SCAN", "starting_structure": "a guess, made by putting other elements into another crystal's structure, and relaxing or resizing it with learned potentials"}, "values": {"bulk_modulus_GPa": null, "shear_modulus_GPa": null, "young_modulus_GPa": null, "poisson_ratio": null, "elastically_stable": null, "elastic_constants_GPa": null, "density_g_per_cm3": 2.23}, "measured": ["Measured on Li2O2 (hexagonal, P63/mmc): density 2.36 g/cm³.", "Measured on Li2O2 (P63/mmc): density 2.297 g/cm³.", "Measured on Li2O2 (hexagonal, P63/mmc): density 2.363 g/cm³."], "ground_state": {"method": "r²SCAN", "program": "dft", "energy_above_hull_meV_per_atom": 56, "magnetic_order": "none"}, "notes_on_the_results": {"notes": ["A strain of about 1% moves atoms by up to 0.26 Å, and that cell ends about 6 meV per atom below the relaxed crystal. So the crystal is unstable, or only a small barrier keeps it from a lower structure, and there are no reliable elastic constants. Atoms of the site Li move furthest, one of them roughly along [20−1], under the strain ε₃ = +1%, ε₆ = −1.5% (x along a and y in the plane of a and b).", "A linear fit to the stresses all the same gives, in GPa, C₁₁ = 202, C₁₂ = 30.2, C₁₃ = 29.0, C₂₂ = 139, C₂₃ = 45.4, C₃₃ = 55.7, C₄₄ = −19.7, C₅₅ = −0.8, C₆₆ = −275 (atoms relaxed under strains of about 1%, x along a and y in the plane of a and b). By those the crystal would be mechanically unstable, but such a fit can't show that it is. These numbers may be far off, and don't count as results.", "That fit includes the lower structure's stress, so its numbers aren't this crystal's.", "The remaining notes are on the crystal's structure and ground state.", "The crystal lies 56 meV per atom above another structure of this formula, one from the Materials Project in space group P6_3/mmc."]}, "run_times": {"this_property": ["r²SCAN relaxation in a fixed cell for the elastic constants, 6 runs (8 atoms, 256 k-points): from 11 s (4 steps) to 17 s (7 steps) on 4 vCPUs, summing to 87 s."]}}